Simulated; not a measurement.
{"formula": "K2Au2USe4", "space_group": "C2/m", "property": "magnetic ground state among collinear orders", "method": {"name": "r²SCAN+rVV10", "program": "dft", "known_error": "On compounds of Ce, Yb and the actinides in our tests, it told rightly whether a magnet has a net moment or is an antiferromagnet in 29 of 41, and gave moments to 30 of 43 that have no magnetic order. Its competing phases and elements may have used any of our builds. Put on one zero, their energies agreed within 0.13 meV per atom in nine of ten, but about one magnetic run in fifty ended in another state."}, "notes": ["The moments are spins alone, and a site's is that within a sphere whose radius is about 0.4 of its atom's shortest bond.", "A label such as Se1 counts that element's sites, in the structure's order.", "A partly filled 5f shell has several states in r²SCAN, and a calculation can end in one that is up to 0.1 eV per atom above the lowest, with another gap and another ranking of the magnetic orders.", "The moments on uranium are the spins alone, without the orbital moment, which opposes the spin and is usually as large or larger. The real moments on uranium, and their order, may be quite different, or they may vanish.", "r²SCAN puts the filled 5f levels of uranium too high and the empty ones too low, so the real gap may be much wider than r²SCAN's.", "The ground state leaves out spin–orbit coupling, which may narrow its gap."], "caution": "Some of these results are doubtful; see the notes after them.", "values": {"magnetic_order": "ferromagnetic", "kind_of_order_is_decided_in_this_method": true, "net_moment_μB_per_formula_unit": 2.0, "magnetisation_T": 0.1, "site_moments_μB": {"U": 2.04, "Se1": -0.05, "Se2": -0.04}, "list_of_orders": [{"order": "parallel spins", "energy_meV_per_magnetic_atom": 0}, {"order": "spins opposed in half of the U–U pairs at 4.16 Å, 1/4 at 7.83 Å and none at 7.95 Å", "energy_meV_per_magnetic_atom": 6.1}, {"order": "spins opposed in all of the U–U pairs at 4.16 Å, half at 7.83 Å and all at 7.95 Å", "energy_meV_per_magnetic_atom": 11.4}, {"order": "spins opposed in all of the U–U pairs at 4.16 Å, half at 7.83 Å and none at 7.95 Å", "energy_meV_per_magnetic_atom": 11.5}]}, "structure": {"cell": {"a": 15.082, "b": 4.18, "c": 7.916, "beta": 110.44}, "sites": [["K", "4i", 0.1333, 0, 0.5786], ["Au", "4i", 0.3211, 0, 0.0124], ["U", "2a", 0, 0, 0], ["Se", "4i", 0.1963, 0, 0.2104], ["Se", "4i", 0.4904, 0, 0.2468]], "relaxed_in": "r²SCAN+rVV10", "starting_structure": "a calculated one from the Alexandria database"}, "ground_state": {"method": "r²SCAN+rVV10", "program": "dft", "energy_above_hull_meV_per_atom": 47}, "notes_on_the_results": {"notes": ["By their coarse meshes of k-points, the list's energies can be several meV off.", "This is the lowest state found from eight collinear starts. The list's distances and energies, per U, are from rougher runs with fewer k-points, on the structure relaxed from parallel spins. With the two compared states relaxed and with the full k-points, the best other state of short period (spins opposed in all of the pairs at 4.16 Å, half at 7.83 Å and all at 7.95 Å) lies 11.7 meV per U higher. An order that turns over less often, as with two layers up and two down, or unevenly, as with one spin in four, lies closer to parallel spins, at +6.4 meV per U with the full k-points, but isn't counted as the best other state. The list leaves out further states, from +36 up.", "Its bands and formation energy have no values with spin–orbit coupling, since the further runs for that didn't find the crystal's gap again, even without the coupling.", "The sizes of their spin moments in μB with the coupling, and in brackets without it, are: U 1.89 (2.03), net 1.89 (2.00) per formula unit."]}}